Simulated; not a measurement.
{"material": "Hf0.5Zr0.5O2 with Ba on 6.25% of the cation sites and compensating vacancies on 3.12% of the O sites, as a (001) film at +2% biaxial strain", "series": ["Hf0.5Zr0.5O2 with n Ba on cation sites and n anion vacancies, in a cell of 32 formula units, as a (001) film at +2% strain: the number n changes", "Hf0.5Zr0.5O2 with 2 X on cation sites and 2 anion vacancies, in a cell of 32 formula units, as a (001) film at +2% strain: the element X changes", "Hf0.5Zr0.5O2 with 2 Ba on cation sites and 2 anion vacancies, in a cell of 32 formula units, as a (001) film: the strain changes", "Fluorite oxides with 2 Ba on cation sites and 2 anion vacancies, in a cell of 32 formula units, as a (001) film at +2% strain: the host changes"], "method": "Plane-wave PAW DFT in our DFT code, with static nuclei, in a neutral periodic cell of 32 formula units, Hf15Zr15Ba2O62. Structures were searched with the learned potential PET-MAD, which also proposed the steps, and relaxed on r²SCAN+rVV10's forces at the k-point (¼, ¼, ¼). Values in r²SCAN, PBEsol and LDA are each relaxed again in that functional, on its own lattice, and HSE06's are single points on the r²SCAN+rVV10 structures. Energies, gaps and charges are taken on four k-points that include Γ, after a search for lower electronic states, which also tries spin in the main method, and in the others if the gap is narrow. A gap is between the last filled and the first empty level there, a defect's included. The smooth cutoff is centred at 570 eV, or 510 eV in HSE06. The film is a bulk cell with no surfaces, whose plane is held at this strain from the same composition's stress-free polar phase (positive is tensile). It can stretch and shear out of that plane. The polar phase's long axis is a, its polar and spacer layers alternate along b, and its polar axis is c. Space groups are those of the pure oxides. The starting state was tested for a plateau by relaxing its atoms further, towards 0.001 eV/Å, and then its cell if they moved, and any fall of over 0.5 meV per formula unit was kept. The reversed states and any minimum on a route weren't tested so. The cations are in one fixed quasi-random arrangement. Coordinations are Hoppe's effective ones, with their weighted bond lengths. The dopants' and vacancies' sites aren't searched again in the reversed state, so it can differ in energy. Uniform reversal is a climbing elastic band on which the rows of anions along c are held in step, as is the ions' net shift along a and b. The atoms are otherwise free. A barrier is its top over the starting state. That top wasn't tested for a second unstable direction, so a lower way may lie beside it. The polarisation is half the charge that a reversal moves along c, by Berry phases. Those phases, and the images' and the reversed state's energies, are at (¼, ¼, ¼). The steepest slope is the field along c at which the band's own path would run downhill throughout. Nothing is relaxed in a field, so it only estimates the intrinsic coercive field. Real films switch by nuclei and moving walls, at lower fields. The free path holds no atoms, and its barrier depends on the cell's size. It was searched with PET-MAD, on which its way between the saddles rests. The other methods have only the saddle that is highest in the main one.", "known_errors": ["The checks against measurements give mean differences, for r²SCAN+rVV10 unless another method is named. Our marks were set beforehand. A value's is in brackets, and changes between compositions or stresses have to be within 50% of their size, with 80% going the right way.", "The polarisation by the tetragonal route, against spontaneous ones inferred from Y-doped HfO2 films: 12% off on 3 values (mark 20%). This met our marks.", "That polarisation, against √3 times the remanent one of (111) HfO2 films with Ce, Y or Zr: 2.1 times as large on 5 values (mark 20%); the changes are 46% off; 2 of 2 go the right way. This missed our marks. A remanent value counts only the part of a film that is polar and switches.", "The steepest slope of a uniform reversal's energy against its polarisation, on the route where it's least, against the coercive fields along c of (111) HfO2 films with Ce, Y or Zr: 7.7 times as large on 5 values (mark 50%). This missed our marks. Films switch by nuclei and moving walls.", "Barriers have no measured values. Other dopants weren't checked, nor the effects of vacancies or strain.", "VASP's r²SCAN+rVV10 differs by 4% on 22 barriers (of 74 meV per formula unit on average).", "In undoped crystals, on 24 barriers (of 106 meV per formula unit on average), the differences from the RPA are 5% for r²SCAN+rVV10, 7% for r²SCAN, 5% for PBEsol, 9% for LDA and 12% for HSE06.", "The free path is searched twice, the second time harder, and the lower sound one is kept. ", "Our DFT code warns that the Berry phases' mesh is coarse, but 2×2×4 k-points changed 15 polarisations by 0.3% at most.", "Another quasi-random arrangement of the dopants changed 48 uniform barriers by 11% on average, and 37 meV per formula unit at most."], "starting_state": {"r²SCAN+rVV10": {"a_b_c_A": [5.403, 5.136, 5.065], "angles_deg": [90.0, 90.1, 90.0], "volume_per_cation_site_A3": 35.13, "by_element": {"Ba": {"coordination": 6.9, "bond_A": 2.629, "bader_charge_e": 1.54}, "Hf": {"coordination": 6.4, "bond_A": 2.136, "bader_charge_e": 2.72}, "Zr": {"coordination": 6.2, "bond_A": 2.145, "bader_charge_e": 2.68}, "O": {"coordination": 3.2, "bond_A": 2.141, "bader_charge_e": -1.36}}, "mean_anion_shifts_from_fluorite_A": {"tetragonal_along_a": 0.379, "polar_along_c": 0.265, "antipolar_along_c": 0.271}, "mean_stress_in_the_plane_GPa": 7.0}, "gap_eV": {"r²SCAN+rVV10": 4.11, "HSE06": 5.18}}, "uniform_reversal": {"by the tetragonal structure": {"motion": "The threefold oxygens go back through their fluorite sites, and the same layers end polar.", "no_band_to_a_reversed_state": "In r²SCAN+rVV10 the reversed state relaxed to a structure nearer to the tetragonal phase. It ended 0.40 Å rms from the pure tetragonal phase, with 5 atoms over 0.7 Å from its sites, and 30% of the way to the monoclinic phase."}, "with the layers changing roles": {"motion": "The spacer layers turn polar as the polar ones turn into spacers. Halfway is the Pbcn structure, or the tetragonal one where the antipolar shift vanishes.", "no_band_to_a_reversed_state": "In r²SCAN+rVV10 the reversed state relaxed to a structure nearer to the monoclinic phase. It ended 0.31 Å rms from the pure monoclinic phase, with 4 atoms over 0.7 Å from its sites, and 37% of the way to the Pbcn phase."}, "across the cation planes": {"motion": "The threefold oxygens go on through a plane of cations, by the Pbcm structure. That moves charge the opposite way to the other two routes.", "barrier_meV_per_formula_unit": {"r²SCAN+rVV10": 132.9, "r²SCAN": 148.0, "PBEsol": 131.9, "LDA": 123.8, "HSE06": 160.9}, "polarisation_uC_per_cm2": {"r²SCAN+rVV10": 64.2, "r²SCAN": 67.4, "PBEsol": 64.5, "LDA": 62.2}, "steepest_slope_as_a_field_there_and_back_MV_per_cm": {"r²SCAN+rVV10": [16.1, 16.2], "r²SCAN": [16.9, 17.1], "PBEsol": [16.3, 16.5], "LDA": [16.4, 16.7]}, "reversed_state's_energy_meV_per_formula_unit": {"r²SCAN+rVV10": 0.7, "r²SCAN": 0.9, "PBEsol": 0.7, "LDA": 0.3}, "r²SCAN+rVV10": {"anions'_mean_travel_against_the_cations_A": 0.693, "effective_charge_of_an_anion_over_that_travel_e": -2.1, "images": {"charge_switched_uC_per_cm2": [0.0, 7.4, 18.1, 31.6, 47.2, 64.3, 81.9, 97.3, 110.4, 120.8, 128.4], "energy_meV_per_formula_unit": [0.0, 6.8, 35.9, 82.4, 120.4, 132.9, 119.5, 81.0, 35.3, 7.4, 0.7], "largest_force_left_eV_per_A": 0.04}}, "top": {"r²SCAN+rVV10": {"a_b_c_A": [5.403, 5.136, 4.948], "volume_per_cation_site_A3": 34.32, "by_element": {"Ba": {"coordination": 7.5, "bond_A": 2.657, "bader_charge_e": 1.54}, "Hf": {"coordination": 6.3, "bond_A": 2.136, "bader_charge_e": 2.71}, "Zr": {"coordination": 6.2, "bond_A": 2.152, "bader_charge_e": 2.67}, "O": {"coordination": 3.1, "bond_A": 2.139, "bader_charge_e": -1.35}}, "mean_anion_shifts_from_fluorite_A": {"tetragonal_along_a": 0.342, "polar_along_c": 0.598, "antipolar_along_c": 0.598}, "mean_stress_in_the_plane_GPa": 8.0}, "gap_eV": {"r²SCAN+rVV10": 3.86, "HSE06": 4.95}}}}, "lowest_free_path_found": {"search": "PET-MAD relaxed 2 paths, towards 1 reversed state. The one that was kept, by its r²SCAN+rVV10 top, began as the route across the cation planes, taken by single rows of oxygen. It has 7 high summits in PET-MAD, of which r²SCAN+rVV10 refined 1.", "barrier_meV_per_formula_unit": {"r²SCAN+rVV10": 36.1, "r²SCAN": 29.9, "PBEsol": 29.6, "LDA": 38.2, "HSE06": 27.8}, "PET-MAD": {"deepest_well_on_the_way_under_both_polar_states_meV_per_formula_unit": 24}, "r²SCAN+rVV10": {"barrier_eV_per_cell": 1.16, "barrier_over_the_lowest_uniform_one": 0.27, "rows_of_oxygen_at_the_top": {"under a fifth of the way": 4, "on their way": 4, "over four fifths of the way": 0}}, "top": {"r²SCAN+rVV10": {"a_b_c_A": [5.403, 5.136, 5.138], "angles_deg": [85.1, 90.3, 90.0], "volume_per_cation_site_A3": 35.51, "by_element": {"Ba": {"coordination": 7.3, "bond_A": 2.677, "bader_charge_e": 1.56}, "Hf": {"coordination": 6.3, "bond_A": 2.123, "bader_charge_e": 2.71}, "Zr": {"coordination": 6.4, "bond_A": 2.148, "bader_charge_e": 2.68}, "O": {"coordination": 3.1, "bond_A": 2.136, "bader_charge_e": -1.35}}, "mean_anion_shifts_from_fluorite_A": {"tetragonal_along_a": 0.372, "polar_along_c": 0.44, "antipolar_along_c": 0.483}, "mean_stress_in_the_plane_GPa": 6.1}, "gap_eV": {"r²SCAN+rVV10": 4.42, "HSE06": 5.55}}}, "changes": {"from": "Hf0.5Zr0.5O2 with Ba on 6.25% of the cation sites and compensating vacancies on 3.12% of the O sites, as a (001) film at 0% biaxial strain", "the barrier to uniform reversal across the cation planes, in meV per formula unit": {"r²SCAN+rVV10": 4.9, "r²SCAN": 11.4, "PBEsol": 3.9, "LDA": -3.7, "HSE06": 11.7, "methods_agree_on_the_sign": "no"}, "the barrier on the lowest free path found, in meV per formula unit": {"r²SCAN+rVV10": 12.0, "r²SCAN": 0.5, "PBEsol": 3.7, "LDA": 14.7, "HSE06": -5.6, "methods_agree_on_the_sign": "no"}, "the polarisation that reverses across the cation planes, in μC/cm²": {"r²SCAN+rVV10": 4.2, "r²SCAN": 5.6, "PBEsol": 3.9, "LDA": 2.2, "methods_agree_on_the_sign": "yes"}}, "r²SCAN+rVV10_structure_at_the_top_across_the_cation_planes": {"cell_A": [[10.806, 0.0, 0.0], [0.0, 10.272, 0.0], [-0.005, -0.002, 9.896]], "fractional_positions": {"Ba": "0.9947 0.9772 0.9819; 0.2548 0.4773 0.2237", "Hf": "0.0195 0.0047 0.4776; 0.9817 0.2409 0.7203; 0.0217 0.5030 0.4736; 0.9940 0.7385 0.2434; 0.2662 0.2359 0.4974; 0.2684 0.7411 0.4826; 0.4974 0.2434 0.2292; 0.4902 0.2306 0.7210; 0.5103 0.5202 0.9858; 0.5128 0.5165 0.4738; 0.4850 0.7480 0.2322; 0.7383 0.0179 0.7295; 0.7641 0.2477 0.9735; 0.7676 0.2500 0.4778; 0.7520 0.7416 0.9760", "Zr": "0.9809 0.2461 0.2426; 0.0104 0.5242 0.9723; 0.9846 0.7348 0.7082; 0.2388 0.0239 0.2345; 0.2284 0.0026 0.7300; 0.2556 0.2375 0.9634; 0.2315 0.5035 0.7256; 0.2689 0.7459 0.9631; 0.5128 0.0164 0.9766; 0.5230 0.0069 0.4764; 0.4830 0.7497 0.7265; 0.7395 0.0187 0.2208; 0.7376 0.5156 0.2298; 0.7265 0.5054 0.7258; 0.7609 0.7331 0.4829", "O": "0.1392 0.1781 0.1132; 0.1315 0.1569 0.3592; 0.1210 0.1424 0.6029; 0.1228 0.1570 0.8428; 0.0317 0.4304 0.2547; 0.1898 0.4141 0.4882; 0.0514 0.4243 0.7113; 0.1837 0.4239 0.9468; 0.1083 0.6816 0.0927; 0.1259 0.6566 0.3621; 0.1291 0.6414 0.6007; 0.1189 0.6564 0.8471; 0.0647 0.9246 0.2605; 0.1984 0.9247 0.4924; 0.0582 0.9156 0.7137; 0.2173 0.9298 0.9496; 0.3787 0.1094 0.1038; 0.3746 0.1180 0.3511; 0.3820 0.0990 0.6008; 0.3801 0.1131 0.8500; 0.4270 0.3415 0.4329; 0.3125 0.3211 0.7085; 0.4172 0.3486 0.0353; 0.3880 0.6359 0.0961; 0.3911 0.6254 0.3592; 0.3747 0.5964 0.6024; 0.3739 0.5945 0.8524; 0.3183 0.8472 0.2400; 0.4454 0.8314 0.4979; 0.3033 0.8174 0.7252; 0.4503 0.8351 0.9481; 0.6239 0.1578 0.1030; 0.6281 0.1537 0.3529; 0.6275 0.1503 0.5991; 0.6200 0.1530 0.8531; 0.5562 0.4341 0.2293; 0.6851 0.4269 0.4856; 0.5528 0.4149 0.7244; 0.6822 0.4261 0.9718; 0.6248 0.6571 0.1019; 0.6300 0.6536 0.3511; 0.6230 0.6488 0.6051; 0.6216 0.6504 0.8529; 0.5644 0.9283 0.2350; 0.6975 0.9179 0.4762; 0.5656 0.9271 0.7178; 0.6934 0.9327 0.9794; 0.8617 0.1359 0.1093; 0.8775 0.0965 0.3538; 0.8760 0.0961 0.6008; 0.8588 0.1258 0.8451; 0.7987 0.3341 0.2592; 0.9457 0.3194 0.4794; 0.8042 0.3301 0.7036; 0.9294 0.3487 0.9667; 0.8702 0.6100 0.1018; 0.8720 0.6121 0.3546; 0.8700 0.5975 0.6029; 0.8743 0.6168 0.8541; 0.8336 0.8467 0.1729; 0.9385 0.8232 0.4913; 0.8205 0.8412 0.7706"}}, "run_times": ["tighter r²SCAN+rVV10 relaxations of the phases in our DFT code, 6 runs (94 atoms): 63 to 126 s each on 8 vCPUs (AMD EPYC 9755, Intel Xeon).", "one route's r²SCAN+rVV10 relaxations and elastic bands in our DFT code, with starts and steps from PET-MAD, 3 runs (94 atoms): 457 to 1,059 s each on 8 vCPUs (AMD EPYC 9755).", "a search for paths with PET-MAD, and its r²SCAN+rVV10 saddles in our DFT code, 2 runs (94 atoms): 826 to 869 s each on 16 vCPUs (AMD EPYC 9755).", "r²SCAN+rVV10 single points in our DFT code, with a search for lower electronic states and Bader charges (94 atoms): 1,774 s on 8 vCPUs (AMD EPYC 9755).", "the phases, bands and saddle relaxed again in r²SCAN, in our DFT code, with steps from PET-MAD (94 atoms): 1,002 s on 8 vCPUs (AMD EPYC 9755).", "tighter r²SCAN relaxations of the phases in our DFT code (94 atoms): 377 s on 8 vCPUs (AMD EPYC 9755).", "r²SCAN single points in our DFT code, with a search for lower electronic states (94 atoms): 658 s on 8 vCPUs (AMD EPYC 9755).", "the phases, bands and saddle relaxed again in PBEsol, in our DFT code, with steps from PET-MAD (94 atoms): 610 s on 8 vCPUs (AMD EPYC 9755).", "tighter PBEsol relaxations of the phases in our DFT code (94 atoms): 219 s on 8 vCPUs (AMD EPYC 9755).", "PBEsol single points in our DFT code, with a search for lower electronic states (94 atoms): 150 s on 8 vCPUs (AMD EPYC 9755).", "the phases, bands and saddle relaxed again in LDA, in our DFT code, with steps from PET-MAD (94 atoms): 858 s on 8 vCPUs (AMD EPYC 9755).", "tighter LDA relaxations of the phases in our DFT code (94 atoms): 194 s on 8 vCPUs (AMD EPYC 9755).", "LDA single points in our DFT code, with a search for lower electronic states (94 atoms): 218 s on 8 vCPUs (AMD EPYC 9755).", "HSE06 single points in our DFT code, with a search for lower electronic states (94 atoms): 60 s on one H100.", "r²SCAN+rVV10 single points in our DFT code, with a search for lower electronic states and Berry phases (94 atoms): 1,075 s on 8 vCPUs (AMD EPYC 9755).", "r²SCAN single points in our DFT code, with a search for lower electronic states and Berry phases (94 atoms): 788 s on 8 vCPUs (AMD EPYC 9755).", "PBEsol single points in our DFT code, with a search for lower electronic states and Berry phases (94 atoms): 268 s on 8 vCPUs (AMD EPYC 9755).", "LDA single points in our DFT code, with a search for lower electronic states and Berry phases (94 atoms): 157 s on 8 vCPUs (AMD EPYC 9755)."]}